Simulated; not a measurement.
{"formula": "RhGa3", "space_group": "P4_2/mnm", "property": "the formation energy and the cohesive energy", "method": {"name": "the RPA on formation and cohesion, starting from the crystal as relaxed in r²SCAN", "program": "VASP 6.6.1", "as_run": ["VASP calculated the energy by the RPA, with exact exchange, on r²SCAN's orbitals, for the structure that r²SCAN relaxed, and moved no atom."], "by_quantity": ["formation energy, cohesive energy: RPA"], "in_general": "Exact exchange plus correlation in the random-phase approximation (RPA), on r²SCAN's orbitals, for the relaxed crystal, its elements and most free atoms, without vibrations. It takes metals and magnets. In our tests it missed 41 measured formation enthalpies by 0.05 eV per atom on average, and r²SCAN by 0.07. Twelve light insulators' cohesive energies were 0.1 to 0.4 eV per atom below the measurements in Goldzak et al. (2022). VASP gives the exchange and correlation energies. In a second check, our DFT code repeats them for the crystal and most elements, but no free atom. Our own scripts combine and extrapolate runs with several cutoffs, k-meshes, boxes and frozen cores.", "caveats": ["The error is judged from the changes with the k-mesh and from tests against a second program. The cohesive energy's error also has an allowance for the free atoms, which is largest, and partly a guess, for an open d shell. Both errors leave out the RPA's own error.", "The RPA's orbitals, r²SCAN's and not PBEsol's, were chosen here partly because they matched measured energies and volumes slightly better, in tests that may have included this crystal."]}, "notes": ["VASP calculated the energy by the RPA, with exact exchange, on r²SCAN's orbitals, for the structure that r²SCAN relaxed, and moved no atom.", "The exact exchange has a correction for the frozen outer core of Ga, from separate runs with and without those shells in the valence.", "The error is judged from the changes with the k-mesh and from tests against a second program. The cohesive energy's error also has an allowance for the free atoms, which is largest, and partly a guess, for an open d shell. Both errors leave out the RPA's own error. Between two forms of one formula the elements cancel, which usually leaves an error of 0.01 to 0.025 eV per atom. The calculations went as far as 27 k-points for RhGa₃, with reduced cutoffs on the finest mesh."], "structure": {"cell": {"a": 6.482, "c": 6.58}, "sites": [["Rh", "4f", 0.1597, 0.1597, 0], ["Ga", "4c", 0, 0.5, 0], ["Ga", "8j", 0.357, 0.357, 0.2489]], "relaxed_in": "r²SCAN", "starting_structure": "a calculated one from the Materials Project"}, "values": {"formation_energy_by_the_RPA_in_eV_per_atom": -0.44, "cohesive_energy_by_the_RPA_in_eV_per_atom": 3.89}, "notes_on_the_results": {"notes": ["Formation energy by the RPA: −0.44 ± 0.03 eV per atom, from fcc Rh (space group Fm-3m) and α-Ga (space group Cmce), whose energies were found beforehand. Solid Rh and Ga are as r²SCAN+rVV10 relaxed them.", "r²SCAN itself gives a formation energy of −0.432 eV per atom.", "Cohesive energy by the RPA: 3.89 ± 0.10 eV per atom, from free atoms, without zero-point motion. For comparison, it gives 5.7 ± 0.3 for fcc Rh and 2.72 for α-Ga, in eV per atom.", "r²SCAN itself gives a cohesive energy of 3.92 eV per atom. On the same structure as the RPA, exact exchange alone gives 1.2 eV per atom."], "on_the_method": {"uncertainty_of_the_calculation": {"formation energy": "0.03 eV per atom", "cohesive energy": "0.1 eV per atom"}}}, "run_times": {"this_calculation": ["Choice of k-meshes: 2 s on 4 vCPUs (AMD EPYC).", "VASP, r²SCAN ground state (16 atoms, 864 k-points): 19 min on 16 vCPUs (Intel Xeon).", "VASP, RPA@r²SCAN total energy with its ground state (16 atoms, 4 k-points, 540 eV cutoff, all bands, 360 eV response cutoff): 9.5 h on 32 vCPUs (Intel Xeon).", "VASP, EXX@r²SCAN energy with its ground state, 2 runs (16 atoms, 2×2×2 k-mesh): 6.0 to 6.2 min each on 16 vCPUs (AMD EPYC).", "VASP, RPA@r²SCAN total energy at reduced cutoffs with its ground state (16 atoms, 4 k-points, 400 eV cutoff, bands to 209 eV, 142 eV response cutoff): 18 min on 16 vCPUs (Intel Xeon).", "VASP, RPA@r²SCAN total energy at reduced cutoffs with its ground state, 2 runs (16 atoms, 400 eV cutoff, bands to 209 eV, 142 eV response cutoff): 46 min (12 k-points) and 74 min (3×3×3 k-mesh) on 32 vCPUs.", "Together these used 382 vCPU-hours."]}}